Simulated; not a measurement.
{"material": "amorphous SiO₂/largely crystalline HfO₂ with an oxide layer of 50% Dy and 50% Pa", "family": "dipole layers between amorphous silica and largely crystalline hafnia", "design": {"dopant": "Dy", "codopant": "Pa", "share": 50}, "added_cations_1e14_per_cm2": {"Dy": 3.63, "Pa": 3.63}, "method": "Learned potentials made this structure. NEP89 quenched the two films, and PET-MAD relaxed them, and then, with every mass set to 25 u, melted the middle of the stack at 5000 K, held it at 3200 K for 4.5 ps, cooled it to 1400 K in 9 ps and then to 100 K, and relaxed it. r²SCAN in our DFT code at 500 eV (PAW, Γ point, dipole correction) then relaxed it for up to 12 steps, towards 0.12 eV/Å. Atoms tagged 0 stayed where the potentials put them, and those tagged 2 moved as one body. The undoped stacks' and crystalline oxides' values were calculated beforehand in our DFT code, with the same PAW files. A threshold shift is the vacuum step of a blank, which is the same stack with a layer of HfO₂, less this stack's. The learned potential is poor for open 4f shells, so it melted Y in place of Dy, and only the DFT relaxation tells the two apart. There Dy is trivalent, with its 4f electrons held in the core, so their levels are left out of the gap.", "check_against_measurements": "This method missed its check: for six elements, differences between mean shifts were 0.32 V off, where 0.25 was allowed and predicting no change gives 0.44. That supports a large change's direction, and not its size. The other quantities are unchecked. Measured with Dy alone, in other stacks: about −0.25 V from a 1 nm cap, of which an unknown share reached the interface (Van Elshocht et al., Journal of Vacuum Science and Technology B 27, 209, 2009). No measured shift was compared for Pa.", "limits": "There is no silicon channel, gate metal or fixed charge, and the layer was put at the interface by hand. The potentials have no explicit long-range electrostatics. PET-MAD's energies favour large dipoles more than r²SCAN's do, so it probably exaggerates differences between layers. The slab's free faces can set its gap. The melt's height is fixed by an assumed volume for each oxide, which the added thickness mostly repeats.", "note": "This is one small glass. Its step scatters from glass to glass by 0.6 to 1.2 V, depending on the layer, so only the mean of many is a prediction. A state's shares are as our DFT code divides it among the atoms, and another division would give other shares.", "caution": "Some of these results are doubtful; see the notes after them.", "zero_of_the_shifts": "The blank only adds HfO₂ to HfO₂, which should shift nothing, yet its vacuum step lies 0.26 ± 0.05 V from that of the stack with no layer, for an unknown cause. So the zero of these shifts is unsure by about that much, and those from the blank were mostly more negative than the measured ones. This layer's mean shift is negative from the blank and positive from the stack with no layer, so the calculation doesn't show which way it moves a threshold.", "threshold_shift_of_all_cells_V": {"mean": -0.192, "standard_error": 0.068, "cells": 128, "mean_from_the_stack_with_no_layer": 0.073}, "r2SCAN": {"vacuum_step_hafnia_less_silica_eV": -0.847, "slab_gap_eV": 3.151, "highest_filled_state_shares": {"O": 0.95, "Si": 0.0, "Hf": 0.05, "Pa": 0.0, "Dy": 0.0}, "lowest_empty_state_shares": {"O": 0.15, "Si": 0.0, "Hf": 0.02, "Pa": 0.83, "Dy": 0.0}, "threshold_shift_V": -0.542, "largest_force_left_eV_per_angstrom": 0.094, "dopants": {"Dy": {"effective_coordination_number": 5.61, "oxygen_bond_angstrom": 2.298, "share_of_its_oxygens_on_Si": 0.48, "share_of_its_oxygens_on_Hf": 0.52}, "Pa": {"effective_coordination_number": 5.34, "oxygen_bond_angstrom": 2.177, "share_of_its_oxygens_on_Si": 0.18, "share_of_its_oxygens_on_Hf": 0.73}}, "Si_O_Si_bridges": 39, "oxygens_on_one_Si": 17, "O_O_bonds": 0}, "structure_from_the_learned_potentials": {"cell_angstrom": [10.5, 10.5, 30.0], "elements": "O O O Si O O Si Si O O O O O O Si O O Si Si O O O Si O O Si Si Si Si O O O Si Si O O O O O O O O O Si O Si O O O O O O Si Si Si O Si O Si O Si O O Si O Si Si O O O O O O O Hf O O O Hf O O O Hf O O O O Hf Hf Hf O Hf Hf Hf O Hf Hf O Hf O Hf Hf O O O Hf Hf O O O O O Hf O O O Hf O O O Hf Hf O Hf O Hf Hf O O O O O O O O O Hf O O O O O O O O O O Pa Dy O O Pa Pa O Dy O O O Pa Dy O O O O O O O Dy", "tags": "001010111011001110000110000011110101011110001100110011000111111100001100212122211211121222112121112111212212211112122212222121111112221122221212111111111111111111111111", "positions_angstrom": [[1.993, 1.491, 9.094], [4.124, 2.274, 7.697], [0.477, 0.871, 11.084], [9.264, 4.665, 6.173], [8.418, 0.662, 11.136], [5.684, 2.677, 5.666], [6.152, 10.031, 9.028], [1.243, 5.116, 11.464], [9.008, 2.829, 9.651], [8.797, 4.752, 7.728], [7.149, 7.702, 12.477], [9.174, 5.998, 14.785], [2.145, 7.383, 8.158], [10.11, 0.345, 8.85], [5.283, 4.015, 10.461], [10.031, 9.187, 12.419], [3.864, 3.552, 9.762], [0.971, 0.713, 8.087], [4.201, 2.12, 6.092], [4.209, 0.537, 5.73], [8.827, 8.846, 6.183], [8.336, 6.474, 17.64], [9.424, 1.278, 10.085], [0.707, 1.694, 6.804], [6.186, 9.282, 6.162], [2.077, 8.446, 6.925], [9.853, 7.606, 6.493], [4.667, 9.713, 6.55], [4.164, 6.257, 12.171], [4.543, 7.803, 11.78], [1.284, 5.853, 15.198], [6.621, 4.356, 9.539], [0.854, 7.152, 9.122], [1.535, 2.015, 11.783], [7.365, 2.613, 7.797], [2.614, 5.845, 11.912], [4.688, 10.034, 8.139], [6.105, 9.981, 12.184], [2.21, 9.526, 12.093], [0.813, 8.485, 10.157], [1.63, 10.125, 14.556], [10.065, 7.369, 8.119], [2.804, 2.816, 5.519], [7.881, 3.848, 8.714], [5.662, 2.963, 11.641], [2.801, 9.613, 13.622], [1.689, 9.894, 7.529], [1.978, 3.761, 7.796], [0.214, 5.273, 12.715], [6.274, 8.692, 9.965], [3.549, 8.567, 6.249], [7.71, 10.076, 8.186], [4.938, 0.542, 15.073], [0.028, 5.22, 14.344], [2.926, 2.761, 8.664], [8.186, 3.61, 5.5], [1.425, 3.113, 6.41], [5.752, 0.81, 9.932], [0.254, 2.025, 14.716], [9.373, 1.134, 14.656], [6.023, 8.456, 11.577], [1.312, 3.505, 11.144], [1.08, 2.05, 13.314], [0.726, 9.471, 11.442], [9.304, 6.249, 5.756], [7.235, 2.443, 6.174], [7.643, 9.903, 6.575], [7.726, 0.898, 5.884], [10.35, 3.646, 14.868], [0.78, 5.836, 10.061], [0.268, 4.088, 5.84], [0.856, 7.983, 5.941], [8.236, 4.902, 24.448], [6.588, 4.233, 18.466], [1.692, 3.149, 24.072], [4.003, 10.146, 18.854], [8.234, 1.403, 24.443], [0.221, 10.151, 22.686], [9.607, 8.4, 22.973], [2.454, 5.848, 18.213], [1.456, 0.152, 18.562], [0.219, 3.152, 22.684], [1.88, 10.234, 16.556], [1.641, 1.527, 20.709], [10.456, 6.998, 18.989], [2.944, 10.157, 22.488], [1.5, 8.643, 20.472], [1.693, 10.15, 24.074], [1.693, 6.649, 24.067], [6.944, 6.65, 24.075], [3.878, 4.745, 16.246], [2.947, 3.141, 20.261], [4.359, 8.402, 22.97], [2.628, 10.305, 20.364], [2.987, 8.402, 24.44], [8.221, 10.302, 20.446], [5.195, 8.571, 19.363], [4.026, 8.312, 20.861], [6.94, 3.15, 24.072], [6.287, 10.068, 20.171], [6.642, 3.869, 20.49], [0.182, 1.55, 19.176], [0.544, 1.401, 24.5], [3.953, 10.31, 16.13], [2.987, 4.9, 24.438], [9.607, 1.4, 22.972], [5.472, 1.121, 18.95], [5.796, 8.404, 24.5], [5.469, 3.149, 22.682], [9.376, 2.33, 17.684], [6.891, 2.005, 20.116], [9.501, 1.323, 20.841], [4.965, 1.126, 11.696], [2.946, 6.652, 22.484], [1.237, 1.815, 16.009], [5.472, 6.652, 22.685], [4.354, 1.4, 22.972], [0.546, 4.903, 24.498], [6.878, 7.472, 19.35], [8.195, 10.151, 22.489], [6.942, 10.15, 24.072], [9.605, 4.901, 22.973], [8.237, 8.4, 24.446], [5.344, 3.374, 16.706], [0.546, 8.398, 24.498], [8.678, 6.817, 19.866], [6.815, 7.715, 17.09], [1.773, 4.798, 20.727], [10.351, 4.965, 17.265], [4.236, 2.709, 18.415], [4.663, 4.487, 20.758], [8.194, 6.65, 22.49], [0.221, 6.65, 22.678], [5.795, 4.9, 24.497], [4.195, 1.436, 20.775], [8.231, 8.569, 15.903], [4.358, 4.9, 22.968], [5.793, 1.4, 24.498], [2.94, 3.146, 22.485], [2.986, 1.402, 24.448], [10.336, 9.724, 16.543], [8.191, 3.154, 22.488], [9.121, 8.525, 20.858], [5.473, 10.152, 22.679], [5.061, 5.469, 11.074], [4.696, 5.815, 13.618], [4.752, 7.499, 17.685], [8.348, 0.151, 16.64], [6.931, 6.037, 14.012], [3.324, 8.176, 14.165], [5.88, 7.125, 15.454], [8.481, 4.232, 17.324], [3.589, 6.89, 15.839], [6.593, 1.759, 17.309], [10.32, 7.367, 16.671], [3.05, 1.574, 11.566], [8.441, 4.887, 20.329], [6.526, 0.162, 14.865], [1.951, 6.686, 20.026], [8.203, 10.088, 13.057], [1.474, 3.067, 18.765], [2.026, 8.164, 16.694], [9.09, 10.481, 18.663], [4.782, 2.153, 15.253], [6.912, 4.344, 15.749], [4.112, 0.184, 13.596], [6.583, 9.628, 17.679], [1.784, 4.029, 16.886]]}, "structure_after_r2SCAN": {"cell_angstrom": [10.5, 10.5, 30.0], "elements": "O O O Si O O Si Si O O O O O O Si O O Si Si O O O Si O O Si Si Si Si O O O Si Si O O O O O O O O O Si O Si O O O O O O Si Si Si O Si O Si O Si O O Si O Si Si O O O O O O O Hf O O O Hf O O O Hf O O O O Hf Hf Hf O Hf Hf Hf O Hf Hf O Hf O Hf Hf O O O Hf Hf O O O O O Hf O O O Hf O O O Hf Hf O Hf O Hf Hf O O O O O O O O O Hf O O O O O O O O O O Pa Dy O O Pa Pa O Dy O O O Pa Dy O O O O O O O Dy", "tags": "001010111011001110000110000011110101011110001100110011000111111100001100212122211211121222112121112111212212211112122212222121111112221122221212111111111111111111111111", "positions_angstrom": [[1.993, 1.491, 9.094], [4.124, 2.274, 7.697], [0.411, 1.008, 11.085], [9.264, 4.665, 6.173], [8.386, 0.628, 11.085], [5.684, 2.677, 5.666], [6.155, 10.108, 9.01], [1.236, 5.209, 11.426], [8.988, 2.845, 9.664], [8.797, 4.752, 7.728], [7.138, 7.934, 12.436], [9.136, 6.229, 14.74], [2.145, 7.383, 8.158], [10.11, 0.345, 8.85], [5.256, 4.135, 10.369], [10.026, 9.24, 12.436], [3.857, 3.547, 9.742], [0.971, 0.713, 8.087], [4.201, 2.12, 6.092], [4.209, 0.537, 5.73], [8.827, 8.846, 6.183], [8.342, 6.927, 17.492], [9.424, 1.29, 10.091], [0.707, 1.694, 6.804], [6.186, 9.282, 6.162], [2.077, 8.446, 6.925], [9.853, 7.606, 6.493], [4.667, 9.713, 6.55], [4.163, 6.353, 11.973], [4.506, 7.932, 11.706], [1.256, 6.24, 15.069], [6.629, 4.42, 9.494], [0.854, 7.152, 9.122], [1.493, 2.134, 11.737], [7.365, 2.613, 7.797], [2.583, 5.974, 11.866], [4.688, 10.034, 8.139], [6.022, 10.135, 12.134], [2.205, 9.621, 12.063], [0.814, 8.469, 10.176], [1.605, 10.37, 14.472], [10.065, 7.369, 8.119], [2.804, 2.816, 5.519], [7.881, 3.848, 8.714], [5.634, 3.151, 11.606], [2.795, 9.794, 13.591], [1.689, 9.894, 7.529], [1.978, 3.761, 7.796], [0.172, 5.458, 12.639], [6.27, 8.779, 9.942], [3.549, 8.567, 6.249], [7.71, 10.076, 8.186], [4.884, 0.883, 14.953], [0.024, 5.537, 14.258], [2.926, 2.761, 8.664], [8.186, 3.61, 5.5], [1.425, 3.113, 6.41], [5.738, 0.916, 9.874], [0.229, 2.329, 14.644], [9.332, 1.489, 14.601], [5.966, 8.617, 11.534], [1.309, 3.62, 11.094], [1.057, 2.297, 13.266], [0.725, 9.458, 11.452], [9.304, 6.249, 5.756], [7.235, 2.443, 6.174], [7.643, 9.903, 6.575], [7.726, 0.898, 5.884], [10.413, 3.976, 14.846], [0.74, 5.834, 10.01], [0.268, 4.088, 5.84], [0.856, 7.983, 5.941], [8.09, 5.496, 24.218], [6.644, 4.668, 18.207], [1.546, 3.743, 23.842], [3.93, 10.661, 18.666], [8.088, 1.996, 24.213], [0.074, 10.744, 22.456], [9.461, 8.993, 22.743], [2.504, 6.32, 17.853], [1.352, 0.645, 18.405], [0.072, 3.745, 22.454], [1.845, 10.607, 16.466], [1.533, 2.062, 20.501], [10.451, 7.459, 18.871], [2.797, 10.751, 22.258], [1.4, 9.166, 20.294], [1.547, 10.744, 23.844], [1.547, 7.242, 23.838], [6.797, 7.243, 23.846], [3.813, 5.041, 15.98], [2.831, 3.703, 20.049], [4.213, 8.996, 22.74], [2.522, 10.84, 20.156], [2.841, 8.996, 24.21], [8.116, 10.909, 20.233], [5.182, 9.09, 19.172], [3.918, 8.844, 20.607], [6.793, 3.743, 23.842], [6.199, 10.607, 19.946], [6.596, 4.444, 20.251], [0.072, 2.068, 18.972], [0.398, 1.994, 24.27], [3.892, 10.721, 16.042], [2.841, 5.493, 24.208], [9.46, 1.994, 22.742], [5.305, 1.696, 18.851], [5.65, 8.997, 24.27], [5.323, 3.742, 22.452], [9.315, 2.814, 17.392], [6.767, 2.547, 19.988], [9.387, 1.933, 20.619], [4.93, 1.308, 11.619], [2.799, 7.245, 22.254], [1.23, 2.123, 15.918], [5.325, 7.245, 22.456], [4.208, 1.993, 22.742], [0.4, 5.496, 24.268], [6.761, 7.834, 19.172], [8.048, 10.744, 22.259], [6.796, 10.744, 23.842], [9.459, 5.494, 22.743], [8.091, 8.994, 24.216], [5.309, 3.733, 16.472], [0.4, 8.991, 24.269], [8.608, 7.345, 19.708], [6.787, 8.066, 16.874], [1.714, 5.408, 20.476], [10.361, 5.41, 17.148], [4.093, 3.244, 18.191], [4.593, 5.038, 20.49], [8.047, 7.244, 22.26], [0.075, 7.243, 22.448], [5.648, 5.494, 24.267], [4.055, 2.001, 20.577], [8.156, 8.92, 15.611], [4.212, 5.494, 22.738], [5.647, 1.993, 24.269], [2.794, 3.739, 22.255], [2.839, 1.995, 24.218], [10.235, 10.1, 16.439], [8.045, 3.747, 22.258], [8.984, 9.109, 20.61], [5.327, 10.745, 22.45], [4.909, 5.651, 10.718], [4.843, 5.821, 13.301], [4.709, 8.061, 17.51], [8.27, 0.546, 16.461], [6.848, 6.224, 13.895], [3.326, 8.386, 14.186], [5.79, 7.217, 15.407], [8.526, 4.71, 16.952], [3.454, 7.186, 15.972], [6.4, 2.092, 17.173], [10.276, 7.802, 16.512], [2.998, 1.666, 11.524], [8.405, 5.466, 20.292], [6.474, 0.492, 14.773], [1.916, 7.271, 19.832], [8.123, 10.09, 13.015], [1.363, 3.592, 18.591], [1.924, 8.585, 16.693], [9.021, 11.06, 18.477], [4.74, 2.499, 15.022], [6.934, 4.541, 15.482], [4.08, 0.396, 13.518], [6.686, 9.954, 17.506], [1.756, 4.359, 16.675]]}, "notes_on_the_results": {"known_limit": "Where our DFT code holds a lanthanide's 4f shell in the core, it uses pslibrary's PAW files with an added f projector. That projector was set by agreement with VASP, so a repeat in VASP isn't wholly independent. "}, "run_times": ["melt and quench of 2 cells with the learned potential PET-MAD, 64 runs (168 atoms): 2,068 to 5,717 s each on 4 vCPUs (AMD EPYC, Intel Xeon).", "r²SCAN relaxation in our DFT code, 128 runs (168 atoms): 324 to 1,745 s each on 16 vCPUs (AMD EPYC, Intel Xeon).", "HSE06 single point in our DFT code, 4 runs (168 atoms): 558 to 1,203 s each on 16 vCPUs (AMD EPYC, Intel Xeon)."]}